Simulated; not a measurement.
{"material": "amorphous Ga₅₁Si₂₉W₂₀ oxide", "nominal_atomic_percent": {"Ga": 17.32, "O": 66.04, "Si": 9.85, "W": 6.79}, "how_its_cells_were_made": "The learned potential PET-MAD-S 1.6 cooled 6 melts of about 102 atoms (starting temperature 3600 to 4300 K) at 80 to 94 K/ps, with its pressure corrected to DFT's, to 45% of their starting temperature, and then to 300 K in a few ps. VASP, in r²SCAN+rVV10 without spin, then relaxed each glass's atoms and volume at 0 K. Springs kept the hot anions from pairing. So fast a quench leaves more disorder than a real glass has, and the composition may really crystallise or unmix.", "cell": "Number 3 of 6. One cell's values scatter about the glass's.", "atoms_in_the_cell": {"Ga": 18, "O": 68, "Si": 10, "W": 7}, "structure": {"method": "A learned potential's quench, last relaxed in r²SCAN+rVV10 by our DFT code.", "cubic_cell_side_angstrom": 11.449, "positions_angstrom": {"Ga": [[9.28, 3.67, 8.06], [0.42, 11.27, 0.36], [3.42, 5.92, 7.31], [3.61, 0.44, 1.22], [7.67, 3.08, 5.3], [5.6, 8.91, 3.96], [1.28, 2.71, 0.48], [9.68, 1.68, 10.68], [11.14, 4.39, 9.94], [7.69, 8.93, 1.32], [9.67, 6.18, 1.11], [10.68, 9.04, 6.06], [11.41, 6.79, 4.12], [6.93, 0.02, 4.93], [8.37, 8.39, 4.23], [10.31, 1.55, 2.29], [9.27, 0.96, 6.24], [10.64, 9.92, 3.17]], "O": [[8.61, 1.19, 1.71], [9.9, 7.72, 4.89], [5.96, 9.15, 2.04], [0.02, 5.65, 5.59], [6.95, 4.68, 0.15], [1.57, 3.23, 2.23], [5.11, 6.9, 1.83], [8.43, 2.59, 6.94], [7.38, 10.86, 0.25], [0.99, 8.3, 5.18], [10.36, 2.75, 9.34], [6.37, 2.63, 1.85], [10.39, 10.46, 4.91], [9.23, 8.99, 7.2], [6.79, 7.33, 3.91], [10.75, 1.87, 5.78], [4.8, 8.96, 5.72], [8.69, 4.4, 4.63], [5.11, 0.1, 5.08], [2.32, 7.68, 1.16], [8.69, 8.82, 11.23], [10.58, 3.0, 3.3], [4.57, 8.36, 11.07], [4.43, 7.17, 8.26], [3.67, 1.09, 2.98], [10.17, 0.34, 7.94], [0.39, 9.62, 7.51], [4.37, 4.45, 6.99], [3.21, 6.74, 5.6], [2.63, 10.57, 4.95], [6.43, 4.99, 2.77], [5.2, 0.83, 0.47], [7.15, 9.68, 4.68], [8.11, 2.55, 10.88], [4.49, 10.11, 8.77], [5.92, 3.24, 5.17], [3.51, 10.1, 1.44], [11.21, 6.95, 0.55], [0.6, 9.49, 0.37], [9.59, 4.93, 11.06], [11.02, 1.89, 0.52], [8.02, 10.42, 9.15], [2.01, 0.99, 0.53], [2.89, 8.94, 7.04], [8.93, 9.26, 2.66], [6.43, 0.11, 2.89], [7.89, 6.93, 1.57], [1.7, 5.8, 7.8], [1.21, 4.07, 10.78], [1.53, 5.98, 3.29], [1.17, 3.53, 6.6], [6.64, 8.95, 7.53], [1.36, 0.97, 7.19], [1.71, 1.64, 4.7], [11.19, 11.38, 2.2], [3.53, 4.05, 4.45], [8.66, 4.03, 1.96], [10.25, 5.7, 2.89], [8.16, 1.36, 4.68], [0.17, 8.36, 2.73], [0.81, 11.41, 9.88], [8.0, 4.53, 9.03], [7.83, 11.23, 6.68], [9.83, 11.3, 10.84], [3.76, 8.51, 3.6], [3.62, 4.9, 1.71], [3.78, 2.02, 6.05], [10.78, 4.87, 8.09]], "Si": [[0.71, 8.11, 1.17], [8.11, 4.17, 10.58], [0.58, 5.02, 6.93], [7.06, 4.05, 1.65], [8.54, 10.3, 10.65], [6.54, 6.56, 2.49], [0.85, 2.07, 5.99], [7.99, 9.87, 7.62], [9.58, 4.25, 3.32], [4.45, 3.48, 5.73]], "W": [[2.82, 8.46, 5.27], [3.42, 0.71, 4.71], [2.55, 4.54, 2.97], [0.37, 11.26, 8.18], [4.06, 8.38, 1.23], [6.82, 0.87, 1.4], [4.78, 8.85, 7.66]]}}, "density": {"method": "The volume that VASP's r²SCAN+rVV10 gave after the learned potential's quench.", "known_error": "It was 4% from the measured density (root mean square) in 45 oxide glasses and dense films.", "g_per_cm3": 4.33}, "thermal_conductivity": {"method": "Calculated by the harmonic theory of Allen and Feldman, in r²SCAN+rVV10 without spin, by our plane-wave PAW DFT code. That relaxed the cell's atoms again at its volume, to 0.003 eV/Å, and found its force constants by perturbation theory, at 500 eV and Γ. They were interpolated to 4×4×4 wavevectors, with the long-ranged forces of the Born charges. A mode's diffusivity sums its couplings to the others by the heat flux, and we gave that sum's delta function a Gaussian's standard deviation of 1.2 meV, which is four spacings of the lower half of the modes. The modes have Bose–Einstein statistics, and the structure is frozen at every temperature. Anharmonicity, the long free paths of sound waves, any electrons' heat and a film's interfaces are left out.", "known_error": "It usually reads low, and it failed its check on films. For about 55 bulk oxide glasses at room temperature, it gave a median 0.8 of the measured value, and 0.65 to 1.1 for eight in ten. About a quarter of those were measured as diffusivities, which we multiplied by our own heat capacities. For 19 oxide and nitride films the median was 0.8 too, but that range was 0.5 to 1.6, and it predicted the changes between one laboratory's films no better than assuming none. In–Zn and In–Ga–Zn oxides read 0.45 to 0.75, and no oxide of Hf or Zr could be checked. Other temperatures are nearly unchecked, and the cold values can be much lower still, as Si₃N₄'s was at 100 K.", "at_300_k_w_per_m_k": 0.547, "along_x_y_and_z_at_300_k_w_per_m_k": [0.605, 0.565, 0.473], "by_temperature_w_per_m_k": {"100 K": 0.326, "150 K": 0.418, "200 K": 0.476, "250 K": 0.517, "300 K": 0.547, "400 K": 0.588, "500 K": 0.614, "600 K": 0.63}}, "dielectric_response": {"method": "Perturbation theory in r²SCAN+rVV10 by our DFT code, on a shifted 2×2×2 mesh, with the ions' part from the harmonic modes at Γ. One soft mode can dominate that part in a cell.", "known_error": "These weren't themselves checked against measurements. In 356 oxide cells both constants were a median 2% above those of a method in VASP, whose static constant erred by about 25% against measured oxides. That one was 1.6 to 1.8 times too high for five of nine films with much La or Zr, and only 0.4 to 0.6 of the four highest measured constants, those of Nb₂O₅, SrTa₂O₆, LaLuO₃ and a bismuth borate.", "electronic_dielectric_constant": 2.91, "static_dielectric_constant": 7.86, "mean_born_charges_e": {"Ga": 2.95, "O": -1.76, "Si": 3.41, "W": 4.67}}, "run_times": ["r²SCAN+rVV10 relaxation, perturbation theory with a field and Allen–Feldman sums in our DFT code (103 atoms): 594 s on 16 vCPUs (AMD EPYC)."]}